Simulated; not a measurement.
{"formula": "CaBi3O6", "space_group": "R-3", "property": "surface energy and work function", "of": {"face": "(3 -2 -1 2)", "terminations": ["Bi, with O (out of 3 O) at 0.99 Å and 3 O at 1.23 Å beneath it as cut", "2 O (out of 3 O), with O at 0.28 Å, O at 0.36 Å, O at 0.54 Å, Bi at 0.70 Å and Ca2Bi2 at 1.24 Å beneath it as cut"]}, "method": {"name": "r²SCAN on a slab", "program": "dft"}, "notes": ["The cut isn't flat, but goes round some atoms.", "The slab's two sides differ, so its energy and stress are their means, and any pair of numbers is in the order of the terminations.", "The slab is bare and stoichiometric. A learned potential (PET-OMat) chose its cut and starting positions, from which r²SCAN relaxed it, with its middle held.", "The values leave out spin–orbit coupling."], "caution": "Some of these results are doubtful; see the notes after them.", "structure": {"cell": {"a": 9.705, "c": 11.803}, "sites": [["Ca", "3a", 0, 0, 0], ["Ca", "3b", 0, 0, 0.5], ["Bi", "18f", 0.0282, 0.2637, 0.2153], ["O", "18f", -0.0282, 0.2011, 0.4008], ["O", "18f", 0.0395, 0.1889, 0.8619]], "relaxed_in": "r²SCAN", "starting_structure": "a calculated one from the Alexandria database", "slab": {"atoms": 80, "thickness_A": 11.2, "surface_cell": {"a": 9.66, "b": 11.88, "gamma": 89.8}}}, "values": {"mean_surface_energy_J_per_m2": null, "work_function_eV": null}, "ground_state": {"method": "r²SCAN", "program": "dft", "energy_above_hull_meV_per_atom": 93, "magnetic_order": "none"}, "notes_on_the_results": {"notes": ["More than 3.5 Å below the face, neighbouring atoms move 1.1 Å against each other as the slab relaxes, so it may no longer be a piece of this crystal. So its figures are unreliable, and none is given as a value.", "The cut breaks 8.7 Bi–O (2.23 to 2.49 Å) and 4.4 Ca–O (2.34 to 2.41 Å) bonds per nm², besides 6.1 Bi–O (2.88 Å) contacts, for the two new faces together.", "The remaining notes are on the crystal's structure and ground state.", "By the formula's charges, its Bi has a partly filled s shell, so in the real crystal those ions may split into two valences and open a gap. In our tests BaBiO₃, SrBiO₃ and BiO₂ were metals with one Bi site, but had gaps in lower forms with two."], "on_the_method": {"known_error": "None applies, since it gives no value."}}, "run_times": {"this_property": ["The learned potential PET-OMat, first guess at the structure, which DFT may not use (20 atoms): 11 s on 4 vCPUs (AMD EPYC).", "The learned potential PET-OMat, screening and relaxations of candidate slabs, 4 runs (at most 112 atoms): from 89 s (1 face) to 8.0 min (13 faces) on 16 vCPUs, summing to 13 min.", "r²SCAN relaxation in a fixed cell, 5 runs (80 atoms, 16 k-points, cell with vacuum): from 3.5 min (9 steps) to 10 min (18 steps) on 16 vCPUs (AMD EPYC), summing to 30 min.", "r²SCAN single point, 8 runs: from 57 s (20 atoms, 720 k-points) to 3.8 min (80 atoms, 30 k-points, cell with vacuum) on 16 vCPUs (AMD EPYC), summing to 17 min.", "r²SCAN single point with band energies, 3 runs (80 atoms, 30 k-points, bands at 14 k-points, cell with vacuum): 3.1 to 4.5 min each on 16 vCPUs (AMD EPYC), summing to 11 min.", "Together these used 19 vCPU-hours.", "These runs were for 5 cuts of its faces together."]}}